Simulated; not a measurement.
{"formula": "BiSb3Te6", "space_group": "R-3m", "property": "point defect", "of": {"defect": "Sb vacancy"}, "method": {"name": "r²SCAN+rVV10 supercell at one k-point, searched from several starting structures in PBEsol, corrected for its size, and set against HSE06's band edges", "program": "VASP 6.6.1, with our DFT code for the band edges and the permittivity, and pydefect 0.10.1 for the correction", "known_error": "This sort of defect wasn't checked systematically, but donors' levels deeper than 0.1 eV were 0.4 eV from measured ones on average, and anion vacancies' 0.6 eV; formation energies were 0.5 eV off for Schottky and Frenkel pairs, nearly all in halides, and a like calculation of neutral oxygen vacancies was 0.8 eV off."}, "notes": ["At a charge of −1 or above, the vacancy's holes can bond the anions around it in many ways. So further starting structures brought those anions together, or moved one towards the empty site. The most promising new structures, if any, were also relaxed in r²SCAN+rVV10, and count where it finds them clearly lower. A still lower one isn't ruled out.", "Only the nearest neighbours are listed, so longer bonds may be left out.", "The remaining notes are on the crystal's structure and ground state.", "The ground state's band edges weren't searched for again with spin–orbit coupling, so its gap with that may be too wide. The ground state's two gaps alone don't show whether spin–orbit coupling has inverted the bands.", "Without spin–orbit coupling, the gap in r²SCAN+rVV10 of a compound of Pb, Bi or Po can be far wider than the real one, as it is in PbTe and Bi₂Te₃.", "With spin–orbit coupling a gap in r²SCAN+rVV10 is usually too narrow, unless the bands are inverted, so it needn't be nearer the real one than the gap without."], "caution": "Some of these results are doubtful; see the notes after them.", "structure": {"cell": {"a": 8.628, "c": 31.106}, "sites": [["Bi", "6c", 0, 0, 0.3984], ["Sb", "18h", 0.1659, 0.8341, 0.9363], ["Te", "3a", 0, 0, 0], ["Te", "6c", 0, 0, 0.2162], ["Te", "9e", 0.5, 0, 0], ["Te", "18h", 0.1621, 0.8379, 0.1192]], "relaxed_in": "r²SCAN+rVV10", "starting_structure": "an ordered model of a disordered alloy, made by putting other elements into a structure from the Materials Project or the Crystallography Open Database and relaxing it with the learned potential PET-OMat"}, "values": {"host_band_gap_eV": 0.52, "stable_charges": [0, -1, -2, -3], "transition_levels": [{"charges": "0/-1", "above_valence_band_eV": 0.0, "below_conduction_band_eV": 0.52, "kind": "shallow acceptor"}, {"charges": "-1/-2", "above_valence_band_eV": 0.0, "below_conduction_band_eV": 0.52, "kind": "shallow acceptor"}, {"charges": "-2/-3", "above_valence_band_eV": 0.01, "below_conduction_band_eV": 0.51, "kind": "shallow acceptor"}], "formation_energy_with_fermi_level_at_valence_band_top_eV": {"+1": 1.23, "0": 0.93, "-1": 0.93, "-2": 0.94, "-3": 0.94}, "formation_energy_with_fermi_level_in_mid_gap_eV": 0.16, "growth_for_these_energies": {"favours_the_defect": "most", "chemical_potentials_from_elements_at_0_K_eV": {"Sb": -0.33}, "in_equilibrium_with": ["elemental Te", "solid Bi₂Te₃ from the Materials Project"]}, "opposite_growth": {"chemical_potentials_from_elements_at_0_K_eV": {"Sb": 0.0}, "in_equilibrium_with": ["elemental Sb"], "adds_to_formation_energy_eV": 0.33}}, "ground_state": {"method": "r²SCAN+rVV10", "program": "our DFT code", "energy_above_hull_meV_per_atom": 0, "magnetic_order": "none"}, "notes_on_the_results": {"notes": ["Charges from +3 to −3 were calculated, in a supercell of 60 atoms whose images lie 11.5 Å apart. There, at one mean-value k-point, away from Γ, VASP relaxed 38 defect structures with PBEsol, and then, with r²SCAN+rVV10, the best at each charge that the defect held. A relaxation stops, often at its first step in the second functional, once it is predicted to gain under 4 meV more in the first or 8 meV in the second, and that gain is counted. One that runs out of steps may have up to 50 meV left. The size correction (after Kumagai and Oba) uses a static permittivity of 26 to 154 by axis, from our DFT code's perturbation theory with r²SCAN. That functional gives this crystal a direct gap of only 0.39 eV, so the permittivity is a rough one, from a coarse k-mesh that avoids the points of high symmetry.", "Aligned by the mean electrostatic potential, HSE06's valence-band top lies 0.12 eV below r²SCAN+rVV10's, and its conduction-band bottom 0.04 eV above r²SCAN+rVV10's, whose gap is 0.36 eV with the supercell's settings. These values leave out spin–orbit coupling, which narrows the ground state's gap by 0.20 eV. Unless it is said below, a deep level stays put while those edges move, so its depth changes by that edge's shift.", "The level (0/−1) is shallow: no deeper state of its hole was found by a search that began in PBEsol, and a hydrogen-like model with a calculated band mass of 0.16 free-electron masses binds it by under 0.01 eV. The level (−1/−2) is shallow: no deeper state of its hole was found by a search that began in PBEsol, and a hydrogen-like model with a calculated band mass of 0.16 free-electron masses binds it by under 0.01 eV. The level (−2/−3) is shallow: no deeper state of its hole was found by a search that began in PBEsol, and a hydrogen-like model with a calculated band mass of 0.16 free-electron masses binds it by under 0.01 eV. No positive state was found to be stable in the gap (though the crossing (+1/−3) lies only 0.07 eV inside the valence band).", "At a charge of −3, its 6 nearest Te (at first 3.00 to 3.19 Å away) move by under 0.05 Å on average.", "At a charge of +1 it or the atoms near it can rearrange, but the best such structure that was found misses being stable by 0.30 eV where it comes nearest: one Te atom nearby moves 2.7 Å, into the empty site, and then has 4 Te at 2.92 to 3.27 Å.", "With the Fermi level at the valence-band top, the formation energy is 1.87 eV at a charge of +3 and 1.54 eV at +2. By these runs those charges are never stable, and in a larger cell the defect may not keep them.", "With the Fermi level less than 0.21 eV below the conduction-band bottom its energy is below zero, so it would form until it had pushed the Fermi level back."]}, "run_times": {"this_property": ["Our DFT code, r²SCAN single point (20 atoms, 16 k-points): 11 s on 4 vCPUs (AMD EPYC).", "Our DFT code, r²SCAN single point (20 atoms, 108 k-points): 8 s on 16 vCPUs (AMD EPYC).", "Our DFT code, r²SCAN single point with band energies, 3 runs (20 atoms, 49 k-points): from 10 s (bands at 14 k-points) to 16 s (bands at 39 k-points) on 16 vCPUs (AMD EPYC), summing to 37 s.", "Our DFT code, r²SCAN single point with band energies (20 atoms, 36 k-points, bands at 4 k-points): 14 s on 4 vCPUs (AMD EPYC).", "Our DFT code, HSE06 single point with band energies (20 atoms, 25 k-points, bands at 5 k-points): 3.6 min on 32 vCPUs (AMD EPYC).", "Our DFT code, r²SCAN DFPT permittivity and Born charges with their ground state (20 atoms, 16 k-points): 5.5 min on 16 vCPUs (AMD EPYC).", "Our DFT code, r²SCAN DFPT Γ-point phonons with their ground state (20 atoms, 16 k-points): 32 min on 16 vCPUs (AMD EPYC).", "pydefect, finite-size charge corrections, 44 runs: 2 to 4 s each on 4 vCPUs, summing to 2.2 min.", "Its runs, timed or not, include those on the perfect crystal, and any on an element, but not those behind its hull of competing phases."]}}